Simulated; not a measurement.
{"material": "amorphous As₁₁Sb₁₀Se₇₉", "nominal_atomic_percent": {"As": 11.0, "Sb": 10.0, "Se": 79.0}, "how_its_cells_were_made": "A learned potential (a NEP) cooled 6 melts of about 100 atoms (starting temperature 1200 K) at 0.7 K/ps, under 0.3 GPa, and another, PET-MAD, annealed them. VASP, in r²SCAN+rVV10 without spin, then relaxed each glass's atoms and volume at 0 K. The melts were cooled under a load, which was chosen to bring six trial glasses near their measured densities. So fast a quench leaves more disorder than a real glass has, and the composition may really crystallise or unmix.", "cells": 5, "density": {"method": "The volume that VASP's r²SCAN+rVV10 gave after the learned potential's quench.", "known_error": "It was about 4% under the measured density in 32 chalcogenide glasses and films.", "g_per_cm3": 4.53}, "thermal_conductivity": {"method": "Calculated by the harmonic theory of Allen and Feldman, in r²SCAN+rVV10 without spin, by our plane-wave PAW DFT code. That relaxed each cell's atoms again at its volume, to 0.003 eV/Å, and found its force constants by perturbation theory, at 300 eV and Γ. They were interpolated to 4×4×4 wavevectors, with the long-ranged forces of the Born charges. Those forces are left out in cell 3, where the filled and empty levels at that k-point, which may be a defect's, lie within 0.5 eV, and the levels there are smeared by 0.05 eV. A mode's diffusivity sums its couplings to the others by the heat flux, and we gave that sum's delta function a Gaussian's standard deviation of 0.34 to 0.36 meV, which is four spacings of the lower half of the modes. The modes have Bose–Einstein statistics, and the structure is frozen at every temperature. Anharmonicity, the long free paths of sound waves, any electrons' heat and a film's interfaces are left out.", "known_error": "It usually reads low, and it failed its check on changes. For about 35 chalcogenide glasses and films at room temperature, it gave a median of about 0.75 of the measured value, and 0.6 to 1.15 for eight in ten. Most bulk selenides read about 0.7, as did Ge₂Sb₂Te₅, the best-measured film, while one laboratory's films and two Te-rich glasses mostly read high. It followed the changes among bulk Ge–Ga–Se glasses, but among like tellurides it did worse than assuming none. Other temperatures are unchecked, and many such glasses soften or crystallise below 600 K.", "numerical_tests": "In tests on about ten chalcogenide cells, another k-point moved the value at 300 K by up to 4%, and the recommended 500 eV by about 1% at most. Leaving out the Born charges' forces lowered it by 2 to 6%. VASP's force constants, with our own sum, gave 7% more in one cell. Twice the atoms moved GeSe₂'s by −1 ± 3%.", "cautions": ["Some of these results are doubtful; see the notes after them."], "at_300_k_w_per_m_k": 0.135, "its_standard_error_over_the_cells": 0.004, "by_cell_at_300_k_w_per_m_k": {"1": 0.132, "2": 0.123, "3": 0.142, "4": 0.136, "5": 0.144}, "thermal_diffusivity_at_300_k_mm2_per_s": 0.104, "by_temperature_w_per_m_k": {"100 K": 0.125, "150 K": 0.131, "200 K": 0.134, "250 K": 0.135, "300 K": 0.135, "400 K": 0.136, "500 K": 0.136, "600 K": 0.137}, "notes_on_the_results": {"cautions": ["In cell 3, some interpolated modes away from Γ are imaginary, and are left out."]}}, "minimum_thermal_conductivity": {"method": "Cahill and Pohl's formula, for comparison, with the speeds of sound from Voigt's averages of VASP's r²SCAN+rVV10 elastic constants. For those a learned potential proposed how the ions follow a strain.", "known_error": "It reads high. For about 35 chalcogenides, the value at 300 K was a median 1.3 times the measured one, and 1.1 to 2.1 for eight in ten. Such cells' Young's moduli average about 14% under the measured ones, so the speeds are probably a little low.", "longitudinal_and_transverse_speeds_km_per_s": [2.05, 1.07], "at_300_k_w_per_m_k": 0.24, "at_high_temperature_w_per_m_k": 0.24}, "thermodynamics": {"method": "Our harmonic sums over the same r²SCAN+rVV10 modes of our DFT code, at constant volume.", "known_error": "They weren't checked against measurements. They leave out anharmonicity, expansion, the glass transition and the configurational entropy.", "heat_capacity_j_per_g_k": {"100 K": 0.22, "150 K": 0.257, "200 K": 0.274, "250 K": 0.283, "300 K": 0.288, "400 K": 0.294, "500 K": 0.296, "600 K": 0.298}, "vibrational_entropy_at_300_k_j_per_k_and_mole_of_atoms": 44.1, "zero_point_energy_mev_per_atom": 24.0}, "vibrations": {"method": "Our sums over the same harmonic r²SCAN+rVV10 modes and Allen–Feldman diffusivities of our DFT code, with the cells pooled. A participation ratio is 1 where all atoms share a mode's energy equally.", "known_error": "They weren't checked against measurements. In four cells of various glasses, VASP's wavenumbers agreed within about 5 cm⁻¹ (root mean square). So small a cell describes the lowest band poorly, and overstates a localised mode's participation ratio.", "columns": ["per cent of the modes", "their mean diffusivity in mm²/s", "per cent of the conductivity at 300 K", "their mean participation ratio at Γ", "per cent of the infrared intensity at Γ, by the Born charges of cells 1, 2, 4 and 5"], "by_wavenumber_per_cm": {"0 to 20": [3.6, 0.404, 14.8, 0.47, 0.6], "20 to 40": [10.8, 0.247, 26.7, 0.51, 2.3], "40 to 60": [12.4, 0.179, 22.2, 0.49, 3.7], "60 to 80": [11.2, 0.131, 14.7, 0.45, 5.2], "80 to 100": [9.6, 0.091, 8.7, 0.39, 6.4], "100 to 120": [8.6, 0.062, 5.3, 0.3, 7.6], "120 to 140": [5.8, 0.034, 1.9, 0.18, 6.0], "140 to 160": [2.3, 0.014, 0.3, 0.08, 4.1], "160 to 180": [2.6, 0.021, 0.5, 0.07, 11.0], "180 to 200": [4.0, 0.018, 0.7, 0.08, 13.4], "200 to 220": [6.4, 0.02, 1.2, 0.12, 15.7], "220 to 240": [7.1, 0.019, 1.2, 0.13, 10.7], "240 to 260": [7.8, 0.016, 1.1, 0.11, 7.7], "260 to 280": [6.6, 0.01, 0.6, 0.09, 5.0], "280 to 300": [1.2, 0.004, 0.0, 0.05, 0.7]}}, "notes_on_the_results": {"remarks": ["One melt gave no relaxation. The relaxation stalled."]}, "run_times": ["r²SCAN+rVV10 relaxation, perturbation theory with a field and Allen–Feldman sums in our DFT code, 4 runs (97 to 103 atoms): 1,059 to 1,239 s each on 16 vCPUs (AMD EPYC).", "r²SCAN+rVV10 relaxation, perturbation theory and Allen–Feldman sums in our DFT code (97 atoms): 915 s on 16 vCPUs (AMD EPYC)."]}